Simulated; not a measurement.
{"formula": "Y2Si2O7", "space_group": "C2/m", "property": "phonon spectrum", "method": {"name": "harmonic phonons by finite displacements in r²SCAN", "program": "The DFT code for the forces and phonopy 4.13 for the interpolation, with our own scripts for the force constants and sums", "known_error": "In our tests of r²SCAN on insulators without moments, the highest optical frequency at Γ, without any longitudinal shift, was typically 1.3% from the measured one (91 crystals) and the entropy at 298 K 1.2% (62), with nine in ten within about 6 and 4%, but one soft polar mode was 30% too low."}, "notes": ["The force constants are from frozen waves at 9 distinct wavevectors, on a superlattice that is at least 13 Å across.", "The LO–TO splitting is from Born charges and ε∞ found by perturbation theory with r²SCAN.", "The optical frequencies at Γ are without the shift of the longitudinal modes.", "The sums over the modes are given whether or not the crystal survives to each temperature, and leave out anharmonicity and thermal expansion.", "An instability between the calculated wavevectors could be missed, as could a weak one to a uniform strain.", "The Debye temperature is that of a Debye spectrum with the same mean frequency, and can lie far from the usual one, which rests on the sound waves.", "The dispersion's lines are in the reciprocal axes of the conventional cell, and run from Γ up to the wave that doubles the primitive cell. A point with * is interpolated, which is least sure for the lowest branches, and can make a real mode imaginary. At ζ = 0 the longitudinal modes have their shift for that direction.", "Wavevectors q are in the reciprocal axes of the conventional cell.", "The remaining notes are on the crystal's structure and ground state.", "The gap in r²SCAN is typically 20 to 30% too narrow, by our tests."], "structure": {"cell": {"a": 6.884, "b": 8.992, "c": 4.733, "beta": 101.81}, "sites": [["Y", "4g", 0, 0.3066, 0], ["Si", "4i", 0.2178, 0, 0.4127], ["O", "2c", 0, 0, 0.5], ["O", "4i", 0.3798, 0, 0.7143], ["O", "8j", 0.2357, 0.1489, 0.2224]], "relaxed_in": "r²SCAN", "starting_structure": "a measured one from the Crystallography Open Database"}, "values": {"has_imaginary_modes": false, "highest_frequency_cm-1": 1146, "optical_frequencies_at_gamma_cm-1": [111, 139, 163, 183, 193, 219, 220, 226, 267, 282, 318, 352, 363, 378, 399, 415, 471, 480, 489, 491, 517, 552, 659, 843, 883, 909, 914, 916, 946, 1081], "highest_longitudinal_frequency_at_gamma_cm-1": 1146, "frequencies_at_zone_boundary_cm-1": {"q = (1, 0, 1/2)": [64, 72, 123, 131, 138, 157, 177, 180, 216, 222, 226, 269, 290, 324, 336, 356, 358, 406, 415, 444, 477, 507, 518, 528, 552, 671, 844, 890, 919, 928, 954, 960, 1086], "q = (1/2, 1/2, 0)": [71, 90, 124, 130, 155, 185, 185, 193, 204, 219, 248, 257, 282, 330, 338, 350, 408, 411, 435, 439, 470, 477, 520, 561, 573, 649, 850, 896, 919, 920, 957, 958, 1118], "q = (0, 0, 1/2)": [75, 124, 126, 126, 149, 188, 200, 203, 226, 240, 250, 277, 285, 328, 339, 347, 350, 406, 438, 448, 482, 484, 511, 522, 539, 663, 867, 892, 904, 906, 928, 1038, 1098], "q = (1/2, 1/2, 1/2)": [87, 109, 113, 138, 159, 164, 189, 192, 203, 235, 239, 272, 283, 293, 330, 366, 394, 406, 425, 438, 468, 518, 526, 540, 545, 645, 844, 887, 907, 934, 936, 996, 1095], "q = (1, 0, 0)": [94, 120, 124, 149, 151, 164, 183, 205, 236, 237, 241, 270, 290, 332, 358, 363, 383, 402, 445, 455, 468, 470, 485, 492, 569, 677, 852, 877, 918, 921, 962, 999, 1089]}, "dispersion_cm-1": {"(ζ, 0, 0)": {"ζ = 0": [0, 0, 0, 111, 139, 167, 183, 193, 219, 220, 238, 282, 294, 318, 352, 363, 385, 399, 415, 476, 480, 491, 517, 552, 610, 659, 850, 883, 914, 916, 946, 950, 1136], "ζ = 1/2*": [88, 95, 103, 135, 153, 181, 192, 194, 197, 221, 226, 253, 297, 330, 347, 352, 411, 421, 425, 447, 466, 478, 509, 566, 568, 660, 854, 879, 908, 940, 954, 955, 1121], "ζ = 1": [94, 120, 124, 149, 151, 164, 183, 205, 236, 237, 241, 270, 290, 332, 358, 363, 383, 402, 445, 455, 468, 470, 485, 492, 569, 677, 852, 877, 918, 921, 962, 999, 1089]}, "(0, ζ, 0)": {"ζ = 0": [0, 0, 0, 111, 149, 163, 183, 193, 219, 226, 226, 267, 282, 352, 363, 378, 393, 399, 415, 471, 480, 489, 507, 517, 573, 659, 843, 909, 914, 916, 946, 1014, 1081], "ζ = 1/2*": [61, 86, 106, 128, 162, 172, 182, 189, 211, 245, 249, 258, 262, 347, 357, 378, 383, 401, 420, 470, 473, 488, 491, 506, 569, 670, 848, 897, 914, 919, 951, 1008, 1085], "ζ = 1": [94, 120, 124, 149, 151, 164, 183, 205, 236, 237, 241, 270, 290, 332, 358, 363, 383, 402, 445, 455, 468, 470, 485, 492, 569, 677, 852, 877, 918, 921, 962, 999, 1089]}, "(0, 0, ζ)": {"ζ = 0": [0, 0, 0, 111, 139, 164, 183, 193, 219, 220, 239, 282, 318, 352, 354, 363, 378, 399, 415, 477, 480, 491, 491, 517, 552, 659, 850, 883, 914, 916, 946, 1033, 1099], "ζ = 1/4*": [64, 77, 106, 122, 137, 162, 196, 201, 217, 232, 237, 279, 322, 330, 351, 355, 365, 406, 412, 478, 480, 482, 501, 513, 548, 662, 857, 889, 910, 911, 937, 1034, 1097], "ζ = 1/2": [75, 124, 126, 126, 149, 188, 200, 203, 226, 240, 250, 277, 285, 328, 339, 347, 350, 406, 438, 448, 482, 484, 511, 522, 539, 663, 867, 892, 904, 906, 928, 1038, 1098]}}, "density_of_states": {"bin_width_cm-1": 100, "percent_of_modes": [5, 18, 16, 12, 15, 10, 3, 0, 6, 11, 3, 1]}, "mean_frequency_cm-1": 451, "mean_frequency_by_element_cm-1": {"Y": 193, "Si": 589, "O": 485}, "debye_temperature_of_the_mean_frequency_K": 865, "widest_gap_cm-1": 162, "branch_groups": [{"branches": 25, "range_cm-1": [0, 618], "kinetic_energy_percent": {"O": 63, "Y": 24, "Si": 13}}, {"branches": 1, "range_cm-1": [641, 677], "kinetic_energy_percent": {"Si": 55, "O": 44}}, {"branches": 6, "range_cm-1": [839, 1052], "kinetic_energy_percent": {"O": 67, "Si": 33}}, {"branches": 1, "range_cm-1": [1081, 1146], "kinetic_energy_percent": {"O": 84, "Si": 16}}], "zero_point_energy_meV_per_atom": 83.9, "vibrational_free_energy_meV_per_atom": {"50 K": 84, "100 K": 83, "200 K": 75, "298 K": 61, "600 K": -14, "1000 K": -167}, "vibrational_entropy_J_per_K_mol_atoms": {"50 K": 0.9, "100 K": 3.8, "200 K": 10.6, "298 K": 16.6, "600 K": 30.5, "1000 K": 42.2}, "isochoric_heat_capacity_J_per_K_mol_atoms": {"50 K": 2.2, "100 K": 6.6, "200 K": 13.2, "298 K": 17.0, "600 K": 22.0, "1000 K": 23.8}, "isochoric_specific_heat_at_298_K_J_per_g_K": 0.541, "mean_on_site_force_constant_N_per_m": {"Y": 250, "Si": 720, "O": 300}, "rms_displacement_along_one_axis_at_298_K_Å": {"Y": 0.069, "Si": 0.064, "O": 0.09}, "rms_displacement_along_one_axis_at_0_K_Å": {"Y": 0.035, "Si": 0.04, "O": 0.058}, "rms_displacement_by_axis_at_298_K_Å": {"Y": {"a": 0.063, "b": 0.066, "c": 0.077}, "Si": {"a": 0.06, "b": 0.071, "c": 0.061}, "O": {"a": 0.083, "b": 0.098, "c": 0.089}}}, "ground_state": {"method": "r²SCAN", "program": "dft", "energy_above_hull_meV_per_atom": 0, "magnetic_order": "none"}, "notes_on_the_results": {"notes": ["The zone's boundary is listed only where a wave doubles the cell. The softest mode there has 50% of its kinetic energy on Y and 49% on O. O moves furthest."]}, "run_times": {"this_property": ["r²SCAN single point, 23 runs (11 atoms, 128 k-points): 6 to 32 s each on 4 vCPUs, summing to 6.0 min.", "r²SCAN single point, 104 runs: from 9 s (22 atoms, 64 k-points) to 46 s (44 atoms, 32 k-points) on 16 vCPUs, summing to 29 min.", "r²SCAN DFPT permittivity and Born charges with their ground state (11 atoms, 75 k-points): 53 s on 16 vCPUs (Intel Xeon).", "phonopy, phonon spectrum and thermal properties from given force constants (11 atoms): 3 s on 4 vCPUs (AMD EPYC).", "phonopy, phonon density of states from given force constants (11 atoms): 2 s on 4 vCPUs (AMD EPYC).", "phonopy, phonon dispersion from given force constants (11 atoms): 1 s on 4 vCPUs (AMD EPYC).", "Together these used 8.4 vCPU-hours."]}}